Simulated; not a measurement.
{"formula": "CaSc2VO6", "space_group": "P1", "property": "orbital make-up of the electronic states", "method": {"name": "r²SCAN+U (U = 1 eV on V), with Löwdin's projections of the states", "program": "our DFT code", "known_error": "In our tests on eleven compounds of Cr to Ni, VASP's U, which acts on other orbitals than our DFT code's, gave the d states 1 to 9 points more of the valence edge, in one made the lowest empty state another band's, and moved the d states' centre up by up to 0.4 eV and the anion's p down by up to 0.6 in the five where those were compared, while another choice of orbitals often changes a share by 10 to 60% of itself."}, "notes": ["Our DFT code projects the states on free atoms' orbitals, made orthogonal by Löwdin's method, and our own script averages over energy, so counts and shares are approximate.", "A shell's centre is the mean energy of the middle 80% of its filled states, over all its element's atoms, and its marks are the means around their 10% and 90% points. Its count includes its share of the bonds, so a formally empty shell has one too.", "What a shell has below the lowest energy that is counted, as in the 2s bands of N, O and F, is left out, so its count can be short.", "Energies are from the valence-band top, and states are counted down to −12 eV. A shell may have gaps between its marks, so its centre is a mean and needn't be a level. Weight in a distant band can pull a mark far out, and the centre too.", "The U lowers the filled states of the shell that it acts on and raises the empty ones, so these figures depend on its size.", "The shares of the highest filled and the lowest empty state are means over any states that are degenerate with them. Those within 0.3 eV can differ, since a flatter band nearby can outweigh that state.", "The rest of the states lies in shells that aren't named, such as most elements' outer s, or in no orbital, as between the atoms. Most metals' empty p shells aren't projected on, so their neighbours' counts and shares take in part of that weight.", "The empty d shell of Ca is projected on for the shares, and not for the counts.", "The d shells of Ca and Sc are wide enough to take in part of the neighbours' states, so their weight in the filled states can be too high.", "The remaining notes are on the crystal's structure and ground state.", "r²SCAN+U can choose the wrong magnetic order, or give one to a crystal that really has none.", "A U can give moments to a compound with one d electron that really has none, as it does the metal SrVO₃, and VO₂, whose ions really pair."], "caution": "The crystal's structure or ground state is in some doubt; see the notes after the results.", "structure": {"cell": {"a": 5.295, "b": 5.345, "c": 5.648, "alpha": 61.93, "beta": 62.82, "gamma": 60.61}, "sites": [["Ca", "1a", 0, 0, 0], ["Sc", "1a", 0.217, 0.2121, 0.3458], ["Sc", "1a", 0.7186, 0.7298, 0.8235], ["V", "1a", 0.5182, 0.527, 0.4357], ["O", "1a", 0.1313, 0.7916, 0.6227], ["O", "1a", 0.3564, 0.5729, 0.1585], ["O", "1a", 0.4289, 0.1395, 0.6307], ["O", "1a", 0.5697, 0.912, 0.1523], ["O", "1a", 0.7698, 0.4417, 0.6241], ["O", "1a", 0.9065, 0.3618, 0.1507]], "relaxed_in": "r²SCAN+U (U = 1 eV on V)", "starting_structure": "a calculated one from the Alexandria database"}, "values": {"filled_shells": {"Sc 3d": {"electrons_per_atom": 1.2, "centre_eV": -3.76, "lower_mark_eV": -5.0, "upper_mark_eV": -2.1}, "V 3d": {"electrons_per_atom": 2.9, "centre_eV": -3.45, "lower_mark_eV": -5.1, "upper_mark_eV": -0.1}, "O 2p": {"electrons_per_atom": 5.0, "centre_eV": -3.27, "lower_mark_eV": -4.9, "upper_mark_eV": -1.8}}, "shares_within_0.3_eV_of_the_valence_band_top_percent": {"V 3d": 66, "O 2p": 27, "Sc 3d": 3, "Ca 3d": 1, "the rest": 2}, "shares_within_0.3_eV_of_the_conduction_band_bottom_percent": {"V 3d": 76, "O 2p": 17, "Sc 3d": 4, "Ca 3d": 1, "the rest": 2}, "shares_of_the_highest_filled_state_percent": {"V 3d": 65, "O 2p": 30, "Sc 3d": 2, "the rest": 3}, "shares_of_the_lowest_empty_state_percent": {"V 3d": 75, "O 2p": 15, "Sc 3d": 6, "Ca 3d": 2, "the rest": 3}, "other_spins_edge_below_the_valence_band_top_eV": 1.46, "other_spins_edge_above_the_conduction_band_bottom_eV": 0.69, "top_and_bottom_have_opposite_spins": false}, "ground_state": {"method": "r²SCAN+U", "program": "our DFT code", "energy_above_hull_meV_per_atom": 94, "magnetic_order": "ferromagnetic", "kind_of_order_is_decided_in_this_method": false}, "notes_on_the_results": {"notes": ["The remaining notes are on the crystal's structure and ground state.", "The magnetic order is undecided, since the lowest states are too close to rank with confidence.", "The gap depends on the order: in r²SCAN+U and on the same k-points, another state, with opposed spins and no net moment, has a gap that is 0.10 eV wider.", "The electrons with a U may settle in several states, and this is the lowest that a search found in this cell."]}, "run_times": {"this_property": ["Our DFT code, r²SCAN+U single point with density of states, 2 runs (10 atoms, 6×6×6 k-mesh, 2,028-point k-mesh for the density of states, spin-polarised): 2.1 to 2.2 min each on 16 vCPUs (AMD EPYC).", "Of these, the runs added for the analysis of the shells (methods run: r²SCAN+U) used 36 vCPU-minutes.", "Of these, the runs added for the analysis of the band edges (methods run: r²SCAN+U) used 34 vCPU-minutes.", "A calculation may also rest on runs that weren't added for it."]}}